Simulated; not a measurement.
{"subject": "cubic SrTiO₃ with W on 3.7% of the Ti sites (6.2×10²⁰ cm⁻³)", "series": ["Dopants on 3.7% of the Ti sites of cubic SrTiO₃ (6.2×10²⁰ cm⁻³)", "W on Ti in cubic SrTiO₃"], "host": {"name": "cubic SrTiO₃", "space_group": "Pm-3m", "conventional_vectors_ang": {"a": [3.907, 0.0, 0.0], "b": [0.0, 3.907, 0.0], "c": [0.0, 0.0, 3.907]}, "about": "Its lattice was relaxed beforehand in our DFT code, with r²SCAN. It's kept cubic, as at room temperature, though its octahedra would turn at 0 K.", "conduction_edge_at": "Γ", "valence_edge_at": "R"}, "cell": {"about": "One neutral dopant in a periodic cell with the undoped lattice, so the dopants form an ordered array, all of them substitutional, with no pairs, clusters or compensating defects. It doesn't show whether so much can be dissolved, or how much of it would be active in a real sample. In particular, one neutral dopant can't form a negative DX centre by taking another's electron.", "formula": "Sr27Ti26O81W", "nearest_dopants_apart_ang": 11.7, "vectors_ang": [[11.72, 0.0, 0.0], [0.0, 11.72, 0.0], [0.0, 0.0, 11.72]]}, "structure": {"method": "r²SCAN in VASP 6.6.1 (our patched build), on a k-mesh of 3×3×3, through Γ, with our own optimiser. PBEsol first relaxed 6 starts with no symmetry in a cell of 80 atoms: the dopant on its site, with its neighbours moved out or in, with a bond broken in either of two ways, and shaken. r²SCAN then relaxed the lowest few there, each with the symmetry that it nearly had, and the best once more with no symmetry and a bond stretched. That search was repeated in a cell of 40 atoms, where free electrons cost more, and its best form, if new, was tried too. The lowest, and up to five others that might be lower at this concentration, were then relaxed in this cell. A form with less symmetry is taken only if it's lower by about 0.03 eV. In r²SCAN, a dopant whose valence differs from the replaced atom's began with a moment, and unless one is given lost it, or was lower without it. A hybrid's own relaxation, which wasn't run, might trap a carrier that this leaves free.", "known_error": "The search can miss a lower form for a dopant with two or more spare electrons. ", "site": "Ti site, beside 6 O", "point_group": "m-3m", "keeps_the_site's_symmetry": true, "dopant's_move_ang": 0.0, "bonds_ang": ["O 1.920", "O 1.920", "O 1.920", "O 1.920", "O 1.920", "O 1.920"], "the_replaced_atom's_bonds_ang": ["O 1.953", "O 1.953", "O 1.953", "O 1.953", "O 1.953", "O 1.953"], "atoms_near_the_dopant_ang": ["W 0.000 0.000 0.000", "O -1.920 0.000 0.000", "O 0.000 -1.920 0.000", "O 0.000 0.000 -1.920", "O 0.000 0.000 1.920", "O 0.000 1.920 0.000", "O 1.920 0.000 0.000", "Sr -1.998 -1.998 -1.998", "Sr -1.998 -1.998 1.998", "Sr -1.998 1.998 -1.998", "Sr -1.998 1.998 1.998", "Sr 1.998 -1.998 -1.998", "Sr 1.998 -1.998 1.998", "Sr 1.998 1.998 -1.998", "Sr 1.998 1.998 1.998", "Ti 0.000 0.000 3.942", "Ti 0.000 0.000 -3.942", "Ti 0.000 3.942 0.000", "Ti 0.000 -3.942 0.000", "Ti 3.942 0.000 0.000", "Ti -3.942 0.000 0.000"]}, "lattice_strain": {"method": "r²SCAN in VASP 6.6.1 (our patched build): the doped cell's stress, less the undoped cell's and corrected for the plane waves' cutoff and the forces left on its atoms, over the host's stiffness. This is the strain that would free the cell, to first order, averaged over the dopant's orientations. It includes the free carriers' own effect. The bands below are at the undoped lattice, and the gap's further change is the undoped host's under this strain, in r²SCAN.", "known_error": "Against measured lattices, for 17 dopants in Si, Ge, diamond, GaAs, GaSb and two oxides, the median error in the strain over the dopants' density was 0.25 Å³, or 9%, with every sign right, which passed our check. In those oxides, Nb's in SrTiO₃ was 1% too large, and Sn's in In₂O₃ 37% too small. It has no layered host.", "mean_linear_strain_percent": 0.11, "linear_strain_over_the_dopants'_density_ang3": 1.77, "gap's_further_change_eV": -0.007}, "bands": {"method": "Each method is a self-consistent run in VASP 6.6.1 (our patched build) on the structure above, with a Gaussian smearing of 0.08 eV and no spin–orbit coupling. Our own script unfolds its orbitals by projecting them on the host's Bloch states. A doped cell's band edge is where most of the weight of the host's edge state has gone, so the dopant's own states may lie in the gap beyond it. Where the dopant splits degenerate states, an edge or valley is the mean of those that fold onto one k-point of the cell. Changes are from the same cell with no dopant, and an edge's own shift is against the mean potential at the cores of the host's atoms beyond the dopant's neighbours. A share on an atom is that of the weight within all the atoms' spheres. Carriers count as free where over half of their orbital (or 35%, if that gives a whole number of them) lies on the host's few states nearest the edge, or nearly all on its nearest dozen, and the edge itself holds some. Two filled orbitals that share one such state evenly count as one. The plane waves reach 430 eV, with the PAW files O_GW, Sr_sv, Ti_sv and W_sv. The undoped host's Fermi surface for that many carriers comes from fine k-meshes of its primitive cell, in the same method, at 0 K, and gives the rigid bands' values. The unfolded band's shift and slope at 4 pairs of k-points then give the values with the dopant, and those with the same carriers in a uniform background in its place. Those points lie away from the array's Bragg planes, on HSE06's surface for the nearest of 0.5, 1, 2 or 3 carriers in the cell. An ordered array also slows an orbital just by mixing in the host's states that it folds nearby, as a random alloy wouldn't. So the slope is divided by that which the same mixture of up to 14 of the nearest would have in the rigid bands. The Fermi level and the edges keep the array's repulsion between those states, except among nearly level ones, whose mean is taken. The optical mass is ne²/ε₀ωp², with ωp unscreened, so a measured plasma edge lies lower by about √ε∞. It has no enhancement by phonons. None of these functionals has the carriers' dynamical screening, which narrows a real doped crystal's gap, and only the hybrid has part of their exchange. The array folds host states near the conduction edge onto each other, and the dopant's self-consistent potential mixes them. The scattering potential is the root-mean-square matrix element between those that first become nearly level, about 0.04 eV from the edge and 0.54 Å⁻¹ apart, times the cell's volume. Where a second band is nearly level at the same wavevector, the mean includes the element with it too, which may be zero by symmetry. In the Born approximation the rate of scattering between them goes as its square. It isn't a mobility, and says nothing of scattering between other states. It's left out where the dopant mixes them strongly with further levels.", "known_error": "The masses missed our check against measured plasma energies: for 10 pairs of host and dopant, HSE06's median error was 32%, and the meta-GGAs' 19 to 34%. In HSE06, Mo in In₂O₃ got no mass, and counts as a miss. P in Ge was within 1%, Sn in In₂O₃ about 10% too light, C in GaAs 45% too heavy, and Nb in SrTiO₃ 65% too light. Two labs' masses for Al in ZnO themselves differ by a factor of 1.8. The rise of the absorption edge, or of the Fermi level over the valence edge, missed our check: for 10 donors in oxides and GaN, HSE06's was always above the measured one, by a median of 0.24 eV, or 82%, and the meta-GGAs' by 0.23 to 0.29 eV. It had the right order in 39 of the 41 pairs of one lab's samples that differ by over 0.05 eV. The gap's narrowing by carriers missed our check: for Si in β-Ga₂O₃ and Zn in GaAs, HSE06 gave only about 12% of that inferred from measurements, and the meta-GGAs about 5%. In our tests on F in ZnO and Al in Si, a cutoff of 620 eV with finer grids moved the meta-GGAs' change of gap, Fermi level and mass by at most 1%. For Al in 54 atoms of Si, a finer k-mesh moved HSE06's by 3%, 1% and under 1%. The array's shape matters. For 147 dopants in two shapes of cell, scaled to one concentration, r²SCAN's change of gap differed by a median of 0.012 eV (28% of it), and for one in ten by over 0.04 eV, or more than its own size. Between two shapes of cell, for 120 donors and acceptors in r²SCAN, the dopant's effect on the Fermi level differed by a median of 0.006 eV (2% of its depth), and for one in ten by over 0.04 eV (9%). Its effect on the mass differed by under 4% of the mass for nine in ten.", "r²SCAN, a meta-GGA": {"k_mesh": "4×4×4, shifted off Γ", "spin": "It was started with a moment, and lost it.", "outcome": "Each dopant gives 2 free electrons to the host's conduction band, or 1.2×10²¹ cm⁻³.", "undoped_gap_eV": 2.279, "gap_change_eV": 0.026, "conduction_edge": {"shift_eV": -0.046, "weight_kept_percent": 70, "on_the_dopant_percent": 13.0, "split_between": [{"shift_eV": -0.046, "weight_percent": 70}, {"shift_eV": 0.114, "weight_percent": 28}]}, "valence_edge": {"shift_eV": -0.072, "weight_kept_percent": 99, "on_the_dopant_percent": 0.0, "split_between": [{"shift_eV": -0.203, "weight_percent": 15}, {"shift_eV": -0.048, "weight_percent": 84}]}, "free_electrons": {"with_the_dopant": {"fermi_level_above_the_conduction_edge_eV": 0.196, "fermi_level_above_the_valence_edge_eV": 2.501, "optical_mass_in_electron_masses": 0.719, "unscreened_plasma_energy_eV": 1.54}, "undoped_in_a_uniform_background": {"gap_change_eV": 0.104, "fermi_level_above_the_conduction_edge_eV": 0.168, "optical_mass_in_electron_masses": 0.743, "unscreened_plasma_energy_eV": 1.52}, "undoped_with_rigid_bands": {"fermi_level_above_the_conduction_edge_eV": 0.166, "optical_mass_in_electron_masses": 0.74, "unscreened_plasma_energy_eV": 1.52, "states_at_the_fermi_level_per_eV_cm3": 1.5e+22}, "rigid_bands'_change_with_spin_orbit_coupling": {"fermi_level's_depth_eV": 0.009, "optical_mass_percent": 1}}, "band_at_the_fermi_surface": {"slope_over_the_undoped_band's": 1.03, "at_each_pair_of_k_points": [0.99, 1.04, 1.03, 1.03], "with_only_the_seven_nearest_put_down_to_the_array": 1.03, "with_the_array's_own_slowing": 1.02, "weight_kept_percent": 70, "on_the_dopant_percent": 9.0, "mostly_in_its_shell": "d", "on_the_replaced_atom_when_undoped_percent": 3.6}, "scattering_potential_for_electrons_eV_ang3": 100.0}, "TASK, a meta-GGA made for band gaps": {"k_mesh": "4×4×4, shifted off Γ", "spin": "It was started with a moment, and lost it.", "outcome": "Each dopant gives 2 free electrons to the host's conduction band, or 1.2×10²¹ cm⁻³.", "undoped_gap_eV": 2.708, "gap_change_eV": 0.037, "conduction_edge": {"shift_eV": -0.04, "weight_kept_percent": 67, "on_the_dopant_percent": 15.0, "split_between": [{"shift_eV": -0.04, "weight_percent": 67}, {"shift_eV": 0.109, "weight_percent": 32}]}, "valence_edge": {"shift_eV": -0.076, "weight_kept_percent": 99, "on_the_dopant_percent": 0.0, "split_between": [{"shift_eV": -0.208, "weight_percent": 17}, {"shift_eV": -0.049, "weight_percent": 82}]}, "free_electrons": {"with_the_dopant": {"fermi_level_above_the_conduction_edge_eV": 0.181, "fermi_level_above_the_valence_edge_eV": 2.925, "optical_mass_in_electron_masses": 0.762, "unscreened_plasma_energy_eV": 1.5}, "undoped_in_a_uniform_background": {"gap_change_eV": 0.12, "fermi_level_above_the_conduction_edge_eV": 0.153, "optical_mass_in_electron_masses": 0.771, "unscreened_plasma_energy_eV": 1.49}, "undoped_with_rigid_bands": {"fermi_level_above_the_conduction_edge_eV": 0.15, "optical_mass_in_electron_masses": 0.77, "unscreened_plasma_energy_eV": 1.49, "states_at_the_fermi_level_per_eV_cm3": 1.6e+22}}, "band_at_the_fermi_surface": {"slope_over_the_undoped_band's": 1.01, "at_each_pair_of_k_points": [0.99, 1.05, 0.98, 1.01], "with_only_the_seven_nearest_put_down_to_the_array": 1.01, "with_the_array's_own_slowing": 1.0, "weight_kept_percent": 68, "on_the_dopant_percent": 9.8, "mostly_in_its_shell": "d", "on_the_replaced_atom_when_undoped_percent": 3.6}, "scattering_potential_for_electrons_eV_ang3": 98.0, "notes": ["The mass with the dopant is rough, and may change much with the cell, since the band keeps only 68% of its weight at the sampled k-points."]}, "LAK, a meta-GGA made for gaps and bonding": {"k_mesh": "4×4×4, shifted off Γ", "spin": "It was started with a moment, and lost it.", "outcome": "Each dopant gives 2 free electrons to the host's conduction band, or 1.2×10²¹ cm⁻³.", "undoped_gap_eV": 2.488, "gap_change_eV": 0.026, "conduction_edge": {"shift_eV": -0.047, "weight_kept_percent": 70, "on_the_dopant_percent": 14.0, "split_between": [{"shift_eV": -0.047, "weight_percent": 70}, {"shift_eV": 0.114, "weight_percent": 29}]}, "valence_edge": {"shift_eV": -0.073, "weight_kept_percent": 99, "on_the_dopant_percent": 0.0, "split_between": [{"shift_eV": -0.206, "weight_percent": 15}, {"shift_eV": -0.049, "weight_percent": 84}]}, "free_electrons": {"with_the_dopant": {"fermi_level_above_the_conduction_edge_eV": 0.193, "fermi_level_above_the_valence_edge_eV": 2.707, "optical_mass_in_electron_masses": 0.75, "unscreened_plasma_energy_eV": 1.51}, "undoped_in_a_uniform_background": {"gap_change_eV": 0.106, "fermi_level_above_the_conduction_edge_eV": 0.164, "optical_mass_in_electron_masses": 0.773, "unscreened_plasma_energy_eV": 1.49}, "undoped_with_rigid_bands": {"fermi_level_above_the_conduction_edge_eV": 0.161, "optical_mass_in_electron_masses": 0.771, "unscreened_plasma_energy_eV": 1.49, "states_at_the_fermi_level_per_eV_cm3": 1.5e+22}}, "band_at_the_fermi_surface": {"slope_over_the_undoped_band's": 1.03, "at_each_pair_of_k_points": [0.99, 1.03, 1.03, 1.03], "with_only_the_seven_nearest_put_down_to_the_array": 1.03, "with_the_array's_own_slowing": 1.02, "weight_kept_percent": 70, "on_the_dopant_percent": 9.2, "mostly_in_its_shell": "d", "on_the_replaced_atom_when_undoped_percent": 3.6}, "scattering_potential_for_electrons_eV_ang3": 100.0, "notes": ["The mass with the dopant is rough, and may change much with the cell, since the band keeps only 70% of its weight at the sampled k-points."]}, "no_result": {"HSE06": "It wasn't run in this cell."}, "agreement": "The methods agree on the number of free carriers. At the undoped lattice the gap widens in r²SCAN, TASK and LAK. Against the rigid bands', the optical mass changes by no more than 8% in r²SCAN, TASK and LAK."}, "run_times": ["PBEsol relaxation of a doped cell in VASP, 6 runs (80 atoms): 422 to 1,134 s each on 16 vCPUs (AMD EPYC, Intel Xeon).", "r²SCAN relaxation of a doped cell in VASP, 5 runs (40 to 135 atoms): 936 to 6,686 s each on 32 vCPUs (AMD EPYC, Intel Xeon).", "PBEsol relaxation of a doped cell in VASP, 6 runs (40 atoms): 267 to 744 s each on 8 vCPUs (AMD EPYC, Intel Xeon).", "r²SCAN relaxation of a doped cell in VASP, 2 runs (40 atoms): 668 to 1,155 s each on 16 vCPUs (AMD EPYC).", "r²SCAN stress of the doped cell in VASP (135 atoms): 2,807 s on 32 vCPUs (AMD EPYC).", "r²SCAN stress of the undoped cell in VASP (135 atoms): 1,156 s on 32 vCPUs (AMD EPYC).", "r²SCAN bands of the doped cell in VASP (135 atoms): 4,811 s on 32 vCPUs (Intel Xeon).", "r²SCAN bands of the undoped cell in VASP (135 atoms): 1,773 s on 32 vCPUs (AMD EPYC).", "r²SCAN bands of the undoped cell with carriers in a uniform background in VASP (135 atoms): 1,483 s on 32 vCPUs (AMD EPYC).", "TASK bands of the doped cell in VASP (135 atoms): 4,383 s on 32 vCPUs (AMD EPYC).", "TASK bands of the undoped cell in VASP (135 atoms): 1,017 s on 32 vCPUs (AMD EPYC).", "TASK bands of the undoped cell with carriers in a uniform background in VASP (135 atoms): 1,750 s on 32 vCPUs (AMD EPYC).", "LAK bands of the doped cell in VASP (135 atoms): 3,473 s on 32 vCPUs (AMD EPYC).", "LAK bands of the undoped cell in VASP (135 atoms): 1,777 s on 32 vCPUs (Intel Xeon).", "LAK bands of the undoped cell with carriers in a uniform background in VASP (135 atoms): 1,422 s on 32 vCPUs (AMD EPYC)."]}